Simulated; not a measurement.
{"property": "adsorption energy", "adsorbate": "SiH2Cl2", "adsorbate_name": "dichlorosilane", "adsorbate_formula": "H2Cl2Si", "surface": "bare Ir(111)", "series": ["Adsorption of the chlorosilanes on bare Ir(111), changing the number of Cl", "Adsorption of the disubstituted silanes, SiH2X2, on bare Ir(111), changing the group X", "Adsorption of SiH2Cl2 on the close-packed faces of bare metals, changing the metal"], "definition": "The energy of the slab with one adsorbate, less those of the relaxed clean slab and the free adsorbate, so that a negative one means binding. It has no zero-point, thermal or spin–orbit term.", "method": "Plane-wave PAW DFT, with a dipole correction and Gaussian smearing of 0.2 eV, extrapolated to none. r²SCAN+rVV10 relaxed the slabs at a cutoff of 570 eV with a shifted 2×2 mesh, and their energies are single points with a shifted 3×3 mesh. rev-vdW-DF2 and vdW-DF2 each relaxed the lowest structure and its references again, with no search of its own (so a looser form may be lower in it) and with the slab scaled to its own lattice, at 510 eV (570 for vdW-DF2). The free adsorbate is in a box, at Γ with 0.01 eV of smearing. The DFT code's cutoffs are the middle of a smooth edge, and its single points have its search for lower electronic states. The slab's runs have no spin.", "slab": "The slab was cut from the bulk crystal, with 4 atomic layers. The lowest 2 are held at the bulk's places. Its cell has 64 Ir, and one adsorbate on one side, which is 0.98 per nm².", "search": "The learned potential PET-MAD with D3 and another learned potential proposed poses from 208 starts and 48 further moves. DFT took a few steps in 21 trials, and went on to relax 14. The search was for the whole molecule, and didn't look for its reactions, whose products may lie much lower. Starts were put in contact, so a barrier may lie between the gas and a structure here.", "known_errors": "Against 21 measured energies of atoms, CH₃, CO and NO on late transition metals, most at a higher coverage than ours, r²SCAN+rVV10 failed our check. It missed them by 0.55 eV on average (23% of their mean), always binding too strongly, and changes between like cases by 0.14 eV (38%). The other methods' errors in the energies were 20% in rev-vdW-DF2, 8% in vdW-DF2 and 8% in RPBE. For CO and NO alone r²SCAN+rVV10's error was 51%, and it put CO on another site on 4 of 5 metals where it is measured on top. None of those adsorbates had Cl or Si. Against the RPA on its own structures, on Cu, Ru, Mo and TiN, r²SCAN+rVV10 bound molecules more strongly by 0.42 eV on average (44%, in 38 cases), and atoms and radicals by 0.45 eV (12%, in 17). rev-vdW-DF2 did so by 21% and 13%. In 70 random cases, two searches that were at least as thorough as this one differed by over 0.05 eV in five (by up to 1.2 eV, or about 50%), and in a sixth only one of them found a minimum with the molecule whole. So a lower structure is missed in a few per cent or more. In 25 cases, 1.3 to 2 times the area moved the energy by 0.02 eV on average (1%), and 0.19 at most. On ten metallic faces two more held layers moved CO's and O's energies by 0.06 eV on average (2%), and by 0.13 at most. ", "outcome": "No start stayed whole when DFT relaxed it, even one that began with no bond to the surface, so there is no value for the whole adsorbate. The rest is for the lowest product of those starts or of the same at other sites, which needn't be the lowest that there is.", "energy_of_that_product_eV": {"r²SCAN+rVV10": -3.19}, "in_r²SCAN+rVV10": {"geometry": {"about": "A bond here is a distance within 0.4 Å of the sum of two covalent radii, or 0.3 Å with H.", "binding": "It is split into Cl2Si (bonded to the surface's Ir) and 2 × H (bonded to the surface's Ir). Within the adsorbate 2 Si–H bonds opened.", "bonds_to_the_surface": {"adsorbate Si (which had bonds to 2 Cl and 2 H) to surface Ir": {"ang": [2.29, 2.29, 2.91], "bond_index_ICOBI": [0.63, 0.63, 0.1]}, "adsorbate H (which had bonds to 1 Si) to surface Ir": {"ang": [1.7, 1.71, 1.87, 1.89], "bond_index_ICOBI": [0.36, 0.35, 0.24, 0.23]}, "adsorbate Cl (which had bonds to 1 Si) to surface Ir": {"ang": [2.65], "bond_index_ICOBI": [0.18]}}, "height_of_its_lowest_Si_over_the_outermost_Ir_ang": 1.93, "its_most_changed_bonds_free_and_adsorbed_ang": {"Si–Cl": [[2.04, 2.136], [2.04, 2.039]]}, "largest_move_in_the_slab_but_for_H_ang": {"Ir": 0.16}, "shortest_distance_to_its_periodic_images_ang": 5.46}, "rVV10's_term_within_the_whole_eV": -0.5, "bader_charges_e": {"net_on_the_adsorbate's_atoms": 0.79, "at_its_closest_bonds_before_and_after": {"adsorbate H (which had bonds to 1 Si)": [-0.68, -0.08], "adsorbate Cl (which had bonds to 1 Si)": [-0.78, -0.67], "adsorbate Si (which had bonds to 2 Cl and 2 H)": [2.91, 2.39], "surface Ir": [-0.07, -0.54]}}, "dipole_of_the_free_adsorbate_debye": 1.12, "work_function_clean_and_covered_eV": [5.63, 5.38], "d_band_centre_of_the_clean_site_from_the_fermi_level_eV": {"Ir": -2.32}, "structure": {"about": "In Å, from the slab's nearest atom, with z along the outward normal.", "cell_ang": [[10.844, 0.0, 0.0], [-5.422, 9.391, 0.0], [0.0, 0.0, 28.0]], "adsorbate": ["Si 0.51 -1.32 1.80", "H 2.04 -3.56 1.11", "H -0.62 1.11 1.11", "Cl 1.50 -0.74 3.49", "Cl -1.22 -2.32 2.54"], "nearest_atoms_of_the_slab": ["Ir 0.00 0.00 0.00", "Ir 1.41 -2.43 0.00", "Ir 2.74 -4.78 -0.12", "Ir -1.37 2.33 -0.13", "Ir -1.39 -2.42 -0.10", "Ir 1.40 2.32 -0.16", "Ir 4.12 -2.39 -0.16", "Ir -0.01 -4.79 -0.17", "Ir -2.75 -0.04 -0.17", "Ir 2.75 -0.04 -0.15", "Ir 1.37 -3.96 -2.32", "Ir -1.34 0.73 -2.32", "Ir 0.02 4.65 -0.16", "Ir 1.35 -7.10 -0.16"]}}, "as_the_other_functionals_relaxed_it": {"rev-vdW-DF2": {"lattice_longer_by_percent": 0.6, "bond_from_its_Si_to_Ir_ang": 2.31}, "vdW-DF2": {"lattice_longer_by_percent": 4.0, "bond_from_its_Si_to_Ir_ang": 2.37}}, "orbital_levels_from_the_vacuum_eV": {"about": "An empty level within 1.2 eV of the vacuum is left out.", "r²SCAN+rVV10": {"free_adsorbate": {"highest_filled": -8.08}}}, "runs_below": "They are those on the slab with its adsorbate, and any that ran out of memory. The references' had like inputs, and are left out with their warnings. The first steps were stopped after six on purpose, which the DFT code can call a failure.", "run_times": ["relaxations with a learned potential, and not DFT (69 atoms): 22 s on one shared H100.", "search for poses with the learned potential PET-MAD-S 1.6.0 and D3 (69 atoms): 893 s on 16 vCPUs (AMD EPYC).", "r²SCAN+rVV10 first steps from several poses in the DFT code, 6 runs (69 atoms): 444 to 938 s each on 8 vCPUs (AMD EPYC).", "r²SCAN+rVV10 relaxation, 14 runs (69 atoms): 180 to 962 s each on 8 vCPUs (AMD EPYC).", "r²SCAN+rVV10 single point, 2 runs (69 atoms): 380 to 694 s each on 8 vCPUs (AMD EPYC).", "rev-vdW-DF2 relaxation (69 atoms): 137 s on 8 vCPUs (AMD EPYC).", "rev-vdW-DF2 single point (69 atoms): 109 s on 8 vCPUs (AMD EPYC).", "vdW-DF2 relaxation (69 atoms): 280 s on 8 vCPUs (AMD EPYC).", "vdW-DF2 single point (69 atoms): 142 s on 8 vCPUs (AMD EPYC)."]}